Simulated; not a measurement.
{"formula": "Sr2Zn3(PO4)2(TeO3)2", "space_group": "P2_1/c", "property": "Seebeck coefficient against doping and temperature", "of": {"carriers": "electrons"}, "method": {"name": "Boltzmann equation at a constant relaxation time, on r²SCAN's bands with spin–orbit coupling", "program": "The DFT code and BoltzTraP2 26.3.1", "known_error": "In our only tests with gaps over 1 eV in r²SCAN, on three oxides and TiCoSb, whose gaps reach 2.2 eV, it fell short of all 14 measured coefficients, typically by a third. Our checks add no k-points between the lines that a note describes, so a value can occasionally be off by several times what they show, above all where many bands cross near an edge, as in a supercell."}, "notes": ["Each mass is that of one parabolic band with as many electrons and the same conductivity or Seebeck coefficient.", "The values without an axis are for grains of all orientations side by side. In so low a symmetry the axes are the conductivity's principal ones, which are found anew at each doping and temperature.", "While one sign of carrier conducts, the coefficient depends on how the relaxation time changes with energy, and not on its length. The second set of values has scattering in proportion to the density of states, which in doped crystals missed measurements by more, nearly always falling short, and sometimes had the wrong sign.", "The highest power factor is sought among the dopings of 10¹⁷ to 10²¹ per cm³ that give the coefficient the carriers' own sign, and leave the Fermi level within 0.5 eV of the gap.", "Doping only moves the Fermi level in the static crystal's bands, which is crude at 10²¹ per cm³. Phonon drag and polarons are left out, and whether the crystal can be so doped or so heated isn't calculated.", "The remaining notes are on the crystal's structure and ground state.", "The gap in r²SCAN is typically 20 to 30% too narrow, by our tests."], "structure": {"cell": {"a": 5.232, "b": 7.83, "c": 15.321, "beta": 90.85}, "sites": [["Sr", "4e", 0.4998, 0.0487, 0.7984], ["Zn", "2a", 0, 0, 0], ["Zn", "4e", 0.0111, 0.1128, 0.3827], ["P", "4e", 0.0476, 0.2389, 0.1932], ["Te", "4e", 0.4901, 0.2284, 0.5087], ["O", "4e", 0.1147, 0.1097, 0.1216], ["O", "4e", 0.1596, 0.0842, 0.67], ["O", "4e", 0.2035, 0.1844, 0.2767], ["O", "4e", 0.2381, 0.7426, 0.2888], ["O", "4e", 0.2482, 0.7357, 0.5735], ["O", "4e", 0.2921, 0.0486, 0.4595], ["O", "4e", 0.2937, 0.1031, 0.9467]], "relaxed_in": "r²SCAN", "starting_structure": "a measured one from the Crystallography Open Database"}, "values": {"net_doping_per_cm3": [1e+18, 1e+19, 1e+20, 1e+21], "seebeck_coefficient_microvolt_per_K": {"300 K": [-550, -353, -168, -47], "600 K": [-640, -442, -248, -85], "900 K": [-688, -490, -293, -109]}, "seebeck_coefficient_with_scattering_by_density_of_states_microvolt_per_K": {"300 K": [-501, -304, -122, -4], "600 K": [-582, -384, -191, -28], "900 K": [-630, -432, -236, -55]}, "seebeck_coefficient_by_axis_microvolt_per_K": {"best conducting": {"300 K": [-552, -355, -170, -54], "600 K": [-648, -450, -257, -97], "900 K": [-699, -501, -305, -123]}, "second": {"300 K": [-542, -345, -156, null], "600 K": [-616, -418, -222, -90], "900 K": [null, null, null, -112]}, "third": {"300 K": [-560, -363, -179, null], "600 K": [-654, -456, -262, null], "900 K": [-698, -499, -302, null]}}, "conductivity_over_relaxation_time_1e18_per_ohm_m_s": {"300 K": [0.018, 0.18, 1.7, 12], "600 K": [0.015, 0.15, 1.4, 11], "900 K": [0.012, 0.12, 1.2, 8.9]}, "conductivity_over_relaxation_time_by_axis_1e18_per_ohm_m_s": {"best conducting": {"300 K": [0.026, 0.26, 2.5, 19], "600 K": [0.023, 0.23, 2.2, 18], "900 K": [0.019, 0.19, 1.9, 15]}, "second": {"300 K": [0.018, 0.18, 1.6, 8.7], "600 K": [0.013, 0.13, 1.2, 7.5], "900 K": [null, null, null, 6.2]}, "third": {"300 K": [0.0098, 0.098, 0.98, 8.2], "600 K": [0.0091, 0.091, 0.9, null], "900 K": [0.0077, 0.077, 0.76, null]}}, "fermi_level_above_the_conduction_band_bottom_eV": {"300 K": [-0.1, -0.04, 0.03, 0.19], "600 K": [-0.26, -0.14, -0.01, 0.17], "900 K": [-0.45, -0.27, -0.09, 0.14]}, "conductivity_mass_in_electron_masses": {"300 K": [1.6, 1.6, 1.6, 2.3], "600 K": [1.9, 1.9, 1.9, 2.6], "900 K": [2.3, 2.4, 2.4, 3.2]}, "seebeck_mass_in_electron_masses": {"300 K": [1.6, 1.6, 1.6, 1.6], "600 K": [1.6, 1.6, 1.6, 1.5], "900 K": [1.5, 1.5, 1.5, 1.3]}, "highest_power_factor_over_relaxation_time_1e10_W_per_m_K2_s": {"300 K": 4.9, "600 K": 11, "900 K": 14}, "doping_at_that_power_factor_per_cm3": {"300 K": 1e+20, "600 K": 3e+20, "900 K": 4e+20}, "seebeck_coefficient_at_that_power_factor_microvolt_per_K": {"300 K": -148, "600 K": -162, "900 K": -180}, "gap_of_these_bands_eV": 4.39}, "ground_state": {"method": "r²SCAN", "program": "dft", "energy_above_hull_meV_per_atom": 0, "magnetic_order": "none"}, "notes_on_the_results": {"notes": ["The bands have a gap of 4.39 eV, against a gap of 4.42 eV without spin–orbit coupling.", "The sums count the calculated bands' states within 1.2 eV of the band edges, with BoltzTraP2's limit on the Fermi function's argument (fd._FD_XMAX) set to 60. For the second set, our script finds the mean squared velocity at each energy in bins of 0.005 meV, on up to eight randomly shifted k-meshes.", "BoltzTraP2 interpolated the bands from 417 k-points that symmetry leaves distinct, and misses further points near the edges by about 2 meV. The crystal's lattice planes lie up to 15.3 Å apart, so each k-point near a band edge was put on a line of 16 across the zone, at right angles to those planes. As a check, the sums were repeated with lines of half as many, and with a Fourier series that is smoother from one line to the next, each time with other random shifts. That changes the given tables of Seebeck coefficients and conductivities by 5% or less, with a coefficient's size taken as at least 86 μV/K and at most 500. Any that it changes by over 5%, or doesn't give, is null, as is an axis's coefficient wherever its conductivity is. So is any mass or power factor that rests on one, or itself changes by over 10%, or whose best doping isn't settled."]}, "run_times": {"this_property": ["r²SCAN+SOC single point with band energies, 3 runs (46 atoms, 16 k-points): from 32 s (bands at 5 k-points) to 3.3 min (bands at 102 k-points) on 16 vCPUs (Intel Xeon), summing to 5.7 min.", "r²SCAN+SOC single point with band energies, 3 runs (46 atoms, 16 k-points, bands at 110 k-points): 4.9 to 6.3 min each on 16 vCPUs (Intel Xeon), summing to 17 min.", "BoltzTraP2, band interpolation and Boltzmann transport, 3 runs (46 atoms, 33 bands): from 43 s (213 irreducible k-points) to 64 s (417 irreducible k-points) on 4 vCPUs (Intel Xeon), summing to 2.6 min.", "Together these used 6.2 vCPU-hours."]}}